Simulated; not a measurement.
{"formula": "Na4ScIn3Si8O24", "space_group": "C2", "property": "electric field gradients and quadrupole couplings", "method": {"name": "r²SCAN", "program": "dft", "known_error": "In our tests on 74 crystals, 83 quadrupole couplings of various elements lay typically 10% from the measured ones, and within 25% four times in five, though small ones can be far off."}, "notes": ["The gradients are for atoms at rest. Vzz is the tensor's principal value of largest size. A coupling is the size of eQVzz/h, for the isotope's tabulated quadrupole moment Q (Stone, IAEA, INDC(NDS)-0833, 2021). A site's number counts its element's sites in the structure's order.", "Spin–orbit coupling is left out, which can move the gradients at and beside In. In our tests it moved some heavy elements' by next to nothing, and Bi's in Bi₂Se₃ by over half.", "The remaining notes are on the crystal's structure and ground state.", "The gap in r²SCAN is typically 20 to 30% too narrow, by our tests."], "caution": "Some of these results are doubtful; see the notes after them.", "values": {"sites": {"Na1": {"Vzz_1e21_V_per_m2": 1.48, "asymmetry": 0.78, "isotope": "23Na", "quadrupole_coupling_size_MHz": 3.72, "highest_NQR_line_MHz": 2.04}, "Na2": {"Vzz_1e21_V_per_m2": 1.43, "asymmetry": 0.79, "isotope": "23Na", "quadrupole_coupling_size_MHz": 3.61, "highest_NQR_line_MHz": 1.98}, "Na3": {"Vzz_1e21_V_per_m2": 1.41, "asymmetry": 0.72, "isotope": "23Na", "quadrupole_coupling_size_MHz": 3.55, "highest_NQR_line_MHz": 1.92}, "Sc": {"Vzz_1e21_V_per_m2": 1.27, "asymmetry": 0.06, "isotope": "45Sc", "quadrupole_coupling_size_MHz": 6.73, "highest_NQR_line_MHz": 1.44}, "In1": {"Vzz_1e21_V_per_m2": 1.85, "asymmetry": 0.67, "Vzz_axis": "at 65° to its shortest bond (to O)", "isotope": "115In", "quadrupole_coupling_size_MHz": 34.6, "highest_NQR_line_MHz": 5.55}, "In2": {"Vzz_1e21_V_per_m2": 2.07, "asymmetry": 0.7, "Vzz_axis": "at 65° to its shortest bond (to O)", "isotope": "115In", "quadrupole_coupling_size_MHz": 38.6, "highest_NQR_line_MHz": 6.17}, "Si1": {"Vzz_1e21_V_per_m2": -3.21, "asymmetry": 0.16}, "Si2": {"Vzz_1e21_V_per_m2": -3.34, "asymmetry": 0.05}, "Si3": {"Vzz_1e21_V_per_m2": -3.21, "asymmetry": 0.06}, "Si4": {"Vzz_1e21_V_per_m2": -3.26, "asymmetry": 0.09}, "O1": {"Vzz_1e21_V_per_m2": 5.06, "asymmetry": 0.18, "isotope": "17O", "quadrupole_coupling_size_MHz": 3.13, "highest_NQR_line_MHz": 0.933}, "O2": {"Vzz_1e21_V_per_m2": 7.46, "asymmetry": 0.13, "isotope": "17O", "quadrupole_coupling_size_MHz": 4.61, "highest_NQR_line_MHz": 1.38}, "O3": {"Vzz_1e21_V_per_m2": 5.47, "asymmetry": 0.72, "isotope": "17O", "quadrupole_coupling_size_MHz": 3.38, "highest_NQR_line_MHz": 0.938}, "O4": {"Vzz_1e21_V_per_m2": -5.43, "asymmetry": 0.92, "isotope": "17O", "quadrupole_coupling_size_MHz": 3.36, "highest_NQR_line_MHz": 0.9}, "O5": {"Vzz_1e21_V_per_m2": 8.95, "asymmetry": 0.14, "isotope": "17O", "quadrupole_coupling_size_MHz": 5.54, "highest_NQR_line_MHz": 1.66}, "O6": {"Vzz_1e21_V_per_m2": 8.95, "asymmetry": 0.14, "isotope": "17O", "quadrupole_coupling_size_MHz": 5.54, "highest_NQR_line_MHz": 1.65}, "O7": {"Vzz_1e21_V_per_m2": 8.99, "asymmetry": 0.12, "isotope": "17O", "quadrupole_coupling_size_MHz": 5.56, "highest_NQR_line_MHz": 1.66}, "O8": {"Vzz_1e21_V_per_m2": 8.87, "asymmetry": 0.15, "isotope": "17O", "quadrupole_coupling_size_MHz": 5.49, "highest_NQR_line_MHz": 1.64}, "O9": {"Vzz_1e21_V_per_m2": 5.19, "asymmetry": 0.77, "isotope": "17O", "quadrupole_coupling_size_MHz": 3.21, "highest_NQR_line_MHz": 0.882}, "O10": {"Vzz_1e21_V_per_m2": -5.51, "asymmetry": 0.89, "isotope": "17O", "quadrupole_coupling_size_MHz": 3.41, "highest_NQR_line_MHz": 0.919}, "O11": {"Vzz_1e21_V_per_m2": 7.38, "asymmetry": 0.15, "isotope": "17O", "quadrupole_coupling_size_MHz": 4.57, "highest_NQR_line_MHz": 1.36}, "O12": {"Vzz_1e21_V_per_m2": 7.4, "asymmetry": 0.14, "isotope": "17O", "quadrupole_coupling_size_MHz": 4.58, "highest_NQR_line_MHz": 1.37}}}, "structure": {"cell": {"a": 12.251, "b": 9.114, "c": 9.917, "beta": 123.16}, "sites": [["Na", "2a", 0, -0.0024, 0], ["Na", "2b", 0, 0.5, 0.5], ["Na", "4c", 0.251, 0.8947, 0.7529], ["Sc", "2a", 0, 0.5905, 0], ["In", "2b", 0, 0.0923, 0.5], ["In", "4c", 0.2488, 0.8013, 0.249], ["Si", "4c", 0.0012, 0.2841, 0.7935], ["Si", "4c", -0.0005, 0.7836, 0.2912], ["Si", "4c", 0.2499, 0.1118, 0.4575], ["Si", "4c", 0.2489, 0.6095, 0.9578], ["O", "4c", 0.0301, 0.4431, 0.1681], ["O", "4c", 0.036, 0.9435, 0.6794], ["O", "4c", 0.0471, 0.7745, 0.1669], ["O", "4c", 0.0484, 0.279, 0.6684], ["O", "4c", 0.1149, 0.2062, 0.9634], ["O", "4c", 0.1142, 0.7091, 0.4635], ["O", "4c", 0.136, 0.189, 0.2865], ["O", "4c", 0.136, 0.6854, 0.7852], ["O", "4c", 0.1976, 0.6163, 0.0785], ["O", "4c", 0.2019, 0.1166, 0.582], ["O", "4c", 0.2153, 0.4522, 0.5731], ["O", "4c", 0.2152, 0.9497, 0.0708]], "relaxed_in": "r²SCAN", "starting_structure": "a calculated one from the Materials Project"}, "ground_state": {"method": "r²SCAN", "program": "dft", "energy_above_hull_meV_per_atom": 0, "magnetic_order": "none"}, "notes_on_the_results": {"notes": ["By Löwdin's projections, In1's p orbital along the axis of Vzz holds 0.38 electrons, and the two across it 0.38 each on average; In2's p orbital along the axis of Vzz holds 0.39 electrons, and the two across it 0.39 each on average. These counts move charge from anions to cations, so they compare only between sites with like neighbours, and to about 0.03 electron. In our tests an imbalance of under 0.2 electron followed the gradient poorly.", "Where the asymmetry is near 1, Vzz's sign and axis say little."]}, "run_times": {"this_property": ["r²SCAN single point with electric field gradients (40 atoms, 80 k-points): 18 s on 16 vCPUs (Intel Xeon).", "r²SCAN single point (40 atoms, 80 k-points): 47 s on 16 vCPUs (Intel Xeon).", "Together these used 17 vCPU-minutes."]}}